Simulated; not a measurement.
{"formula": "Cu4TiS4", "space_group": "I-42m", "property": "lattice thermal conductivity", "of": {"temperature_K": 600}, "method": {"name": "the phonons' Boltzmann equation with three-phonon, four-phonon and isotope scattering, and wave-like tunnelling between branches, on forces from r²SCAN", "program": "The DFT code, phono3py 4.13 and FourPhonon 1.3, with our own scripts for the force constants", "known_error": "In our test of r²SCAN near 300 K on 7 crystals with such strongly damped phonons, it was typically a factor of 1.4 from the measured value, and mostly too low."}, "notes": ["The crystal is taken as perfectly ordered, and any mixing of its elements on one kind of site, as in a solid solution, would usually lower the conductivity, and greatly if their masses differ widely.", "The conductivity is a mean over directions, for the perfect lattice as it is at 0 K, whether or not that survives to this temperature.", "The force constants were fitted to the forces in 132 randomly displaced supercells, with Born charges found by perturbation theory with r²SCAN.", "The strongest bonds set the cubic forces' share, which says little of a loosely held atom.", "The carriers' medians are weighted by the heat that each mode carries, and that of the free path needn't be the product of the other two. These medians follow whichever modes still carry the heat, so more scattering can raise them.", "Branches are counted from the lowest at each wavevector.", "The phonons' mesh has 1,210 wavevectors, and a listed mode's share of the heat is that of all its equivalent wavevectors together. The modes nearest Γ also stand for the longer waves that the mesh misses, so their shares, and those of the lowest frequencies, depend on the mesh. The four-phonon rates are sampled at random, so the lifetime and share of a mode that is scattered mostly that way can be far off.", "Tunnelling between branches is in the conductivity, and is left out of the shares of the heat and of the medians.", "The grains' walls are taken to scatter every phonon. The values by axis within one grain have the bulk crystal's tunnelling.", "An element's sites are numbered in the order in which the structure lists them.", "Wavevectors q are in the reciprocal axes of the conventional cell.", "The remaining notes are on the crystal's structure and ground state.", "r²SCAN puts Cu's and Ag's filled d levels too high, so such a compound's gap is typically 0.6 to 1.1 eV too narrow, and can close."], "caution": "Some of these results are doubtful; see the notes after them.", "structure": {"cell": {"a": 5.414, "c": 10.552}, "sites": [["Cu", "4c", 0, 0.5, 0], ["Cu", "4e", 0, 0, 0.2585], ["Ti", "2a", 0, 0, 0], ["S", "8i", 0.2442, 0.2442, 0.1253]], "relaxed_in": "r²SCAN", "starting_structure": "a calculated one from the Materials Project"}, "values": {"conductivity_W_per_m_K": 1.7, "conductivity_by_axis_W_per_m_K": {"a": 1.8, "b": 1.8, "c": 1.4}, "isotopically_pure_conductivity_W_per_m_K": 1.7, "conductivity_in_100_nm_grains_W_per_m_K": 1.2, "conductivity_by_axis_within_one_100_nm_grain_W_per_m_K": {"a": 1.3, "b": 1.3, "c": 0.98}, "frequency_below_which_heat_is_carried_in_100_nm_grains_cm-1": {"50%": 47, "90%": 73}, "percent_of_heat_by_the_lowest_three_branches_in_100_nm_grains": 91, "lattice_thermal_diffusivity_mm2_per_s": 0.72, "isochoric_heat_capacity_MJ_per_m3_K": 2.35, "heat_carriers": {"median_free_path_nm": 31, "median_speed_km_per_s": 2.6, "median_lifetime_ps": 9.5, "percent_of_heat_capacity_that_carries_half_the_heat": 0.31}, "frequency_below_which_heat_is_carried_cm-1": {"50%": 40, "90%": 70}, "percent_of_heat_by_frequency_cm-1": {"0 to 20": 13, "20 to 30": 24, "30 to 40": 13, "40 to 50": 16, "50 to 60": 14, "60 to 70": 10, "70 to 80": 5, "80 to 90": 2, "over 90": 4}, "percent_of_heat_by_branch": {"1": 35, "2": 35, "3": 24, "4": 1, "5": 1, "6": 2, "7 to 27": 2}, "modes_that_carry_the_most_heat": [{"branch": 3, "at": "q = (1/11, 0, 0)", "equivalent_wavevectors": 4, "frequency_cm-1": 30, "speed_km_per_s": 5.2, "lifetime_ps": 21, "percent_of_heat": 5.8}, {"branch": 1, "at": "q = (1/11, 0, 0)", "equivalent_wavevectors": 4, "frequency_cm-1": 16, "speed_km_per_s": 2.9, "lifetime_ps": 68, "percent_of_heat": 5.7}, {"branch": 2, "at": "q = (1/11, 0, 1/5)", "equivalent_wavevectors": 8, "frequency_cm-1": 26, "speed_km_per_s": 3.0, "lifetime_ps": 25, "percent_of_heat": 4.3}, {"branch": 3, "at": "q = (1/11, 0, 1/5)", "equivalent_wavevectors": 8, "frequency_cm-1": 44, "speed_km_per_s": 4.8, "lifetime_ps": 8.1, "percent_of_heat": 3.6}, {"branch": 1, "at": "q = (1/11, 0, 1/5)", "equivalent_wavevectors": 8, "frequency_cm-1": 21, "speed_km_per_s": 2.4, "lifetime_ps": 31, "percent_of_heat": 3.4}, {"branch": 2, "at": "q = (1/11, 1/11, 0)", "equivalent_wavevectors": 4, "frequency_cm-1": 23, "speed_km_per_s": 2.9, "lifetime_ps": 42, "percent_of_heat": 3.1}, {"branch": 2, "at": "q = (1/11, 0, 0)", "equivalent_wavevectors": 4, "frequency_cm-1": 19, "speed_km_per_s": 3.3, "lifetime_ps": 28, "percent_of_heat": 3.0}, {"branch": 2, "at": "q = (1/11, 1/11, 1/5)", "equivalent_wavevectors": 8, "frequency_cm-1": 29, "speed_km_per_s": 2.6, "lifetime_ps": 24, "percent_of_heat": 2.7}], "heat_capacity_weighted_anharmonic_linewidth_percent_of_frequency": 7.6, "cubic_forces_at_classical_thermal_displacements_percent_of_harmonic": 29, "four_phonon_percent_of_heat_carrying_phonons_scattering": 22, "tunnelling_percent_of_conductivity": 11}, "ground_state": {"method": "r²SCAN", "program": "dft", "energy_above_hull_meV_per_atom": 0, "magnetic_order": "none"}, "notes_on_the_results": {"notes": ["The conductivity would be 28% higher without four-phonon scattering, and unchanged in the relaxation-time approximation.", "Our own correction for the longest sound waves, which phono3py's mesh samples poorly, gives 16% of the conductivity.", "Tunnelling isn't calculated again for the mean values without four-phonon scattering, with one isotope of each element and in grains, but is held at 0.19 W/(m K).", "By the fitted force constants, the lowest optical mode at Γ is 79 cm⁻¹, moving the atoms mostly perpendicular to c, with 86% of its kinetic energy on Cu (47% on Cu2 and 39% on Cu1) and 14% on S; and the lowest mode of the waves that double the cell, at q = (1/2, 1/2, 0), is 50 cm⁻¹, moving the atoms mostly perpendicular to c, with 76% of its kinetic energy on Cu (76% on Cu1) and 24% on S.", "At 600 K its phonons are strongly damped. Heat then also shifts their frequencies, which is left out, and can change the value by a third or more.", "A separate calculation of its harmonic spectrum, by frozen waves, found no imaginary mode at its own wavevectors."]}, "run_times": {"this_property": ["Drawing of randomly displaced supercells: 2 s on 4 vCPUs (AMD EPYC).", "r²SCAN single point, 70 runs: from 9 s (45 atoms, 9 k-points) to 24 s (45 atoms, 24 k-points) on 16 vCPUs (AMD EPYC), summing to 18 min.", "r²SCAN single point, 66 runs: from 15 s (27 atoms, 12 k-points) to 44 s (36 atoms, 12 k-points) on 4 vCPUs (AMD EPYC), summing to 33 min.", "r²SCAN DFPT permittivity and Born charges with their ground state (9 atoms, 5×5×5 k-mesh, further k-points of its own for the field's response): 15 s on 16 vCPUs (AMD EPYC).", "phono3py and FourPhonon, phonon Boltzmann transport with three-phonon scattering and randomly sampled four-phonon processes, after a fit of force constants to given forces (9 atoms, 1,210 three-phonon q-points): 3.3 min on 16 vCPUs (AMD EPYC).", "Together these used 7.8 vCPU-hours."]}}